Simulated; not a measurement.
{"series": "A free film of Hf0.5Zr0.5O2 with faces that come from the fluorite cube's {111}, 5 layers of cations thick, at its crystal's own lattice, with 3 × (NH3 taken up) on each face of the cell", "what_changes": "the phase and its face", "about": "These values are gathered from the members' own records, and the series may have further members that aren't given here. A pair of members is compared in the methods that have both. The methods disagree on it if two put it in opposite orders, each by more than any stated margin, and it's otherwise too close to tell if one is within that margin. Signs are counted likewise. A percentage is null where the mean size is within the margin. Agreement between methods doesn't show that they're right.", "quantities": [{"quantity": "the mean surface energy of its two faces, against free NH3 at 0 K, in J/m²", "methods_and_checks": ["Single points, in VASP unless another code is named, on r²SCAN+rVV10 structures that the learned potential PET-MAD searched, at 0 K with static nuclei. One-shot HSE06 is HSE06's energy and levels on r²SCAN+rVV10's orbitals, without self-consistency. r²SCAN+rVV10's adsorption energies of water, with no vibrations, against 10 heats measured on oxides' powders: 39% off on average (our mark is 25%), and 10 are too large in size; the changes between them are 59% off (mark 50%), and 26 of 33 go the right way. This missed our marks. r²SCAN+rVV10's adsorption energies of water and ammonia, with no vibrations, against 6 from thermal desorption off single faces of TiO2 and MgO: 24% off on average (our mark is 25%), and 5 are too large in size; the changes between them are 40% off (mark 50%), and 6 of 6 go the right way. This met our marks. r²SCAN+rVV10's surface energies with water, against 7 measured on powders: 62% off on average (our mark is 25%), and 0 are too large in size; the changes between them are 92% off (mark 50%), and 13 of 17 go the right way. This missed our marks. A search with twice the effort, from another seed, found a lower form, by over 0.02 J/m², in 3 of 34 films with an ending or moved ions that keep their phase. The largest gain was 0.09 J/m², or 8% of their mean surface energy. The records give the forms so found, but a film with no such start may have missed as much."], "members": [{"member": "monoclinic (P2₁/c), (-111)", "r²SCAN+rVV10": 0.283, "r²SCAN": 0.24, "PBEsol": 0.169, "LDA": -0.009, "one-shot HSE06": 0.286}, {"member": "monoclinic (P2₁/c), (111)", "r²SCAN+rVV10": 0.488, "r²SCAN": 0.427, "PBEsol": 0.329, "LDA": 0.192, "one-shot HSE06": 0.474}, {"member": "polar orthorhombic (Pca2₁), (111)", "note": "Its faces have over 11 μC/cm² of uncancelled charge. The first empty level of the film lies so near the vacuum's that it may be a state of the vacuum."}, {"member": "tetragonal (P4₂/nmc), (101)", "note": "A film that we count as having left this phase is 0.04 J/m² lower in r²SCAN+rVV10. The bare film that its change counts from is only metastable, 0.03 J/m² over one that has left the phase, in r²SCAN+rVV10.", "r²SCAN+rVV10": 0.402, "r²SCAN": 0.335, "PBEsol": 0.228, "LDA": 0.067, "one-shot HSE06": 0.373}], "agreement": {"margin": 0.02, "all methods": {"on_each_member's_sign": {"agree": 2, "disagree": 0, "too_close_to_tell": 1}, "on_each_pair's_order": {"agree": 3, "disagree": 0}}, "r²SCAN against r²SCAN+rVV10": {"on_each_member's_sign": {"agree": 3, "disagree": 0}, "on_each_pair's_order": {"agree": 3, "disagree": 0}, "mean_difference": -0.057, "mean_absolute_difference_as_percent_of_the_mean_size": 14.6, "mean_absolute_difference_in_changes_between_members_as_percent_of_their_mean_size": 11.7}, "PBEsol against r²SCAN+rVV10": {"on_each_member's_sign": {"agree": 3, "disagree": 0}, "on_each_pair's_order": {"agree": 3, "disagree": 0}, "mean_difference": -0.149, "mean_absolute_difference_as_percent_of_the_mean_size": 38.1, "mean_absolute_difference_in_changes_between_members_as_percent_of_their_mean_size": 29.3}, "LDA against r²SCAN+rVV10": {"on_each_member's_sign": {"agree": 2, "disagree": 0, "too_close_to_tell": 1}, "on_each_pair's_order": {"agree": 3, "disagree": 0}, "mean_difference": -0.308, "mean_absolute_difference_as_percent_of_the_mean_size": 78.7, "mean_absolute_difference_in_changes_between_members_as_percent_of_their_mean_size": 21.0}, "one-shot HSE06 against r²SCAN+rVV10": {"on_each_member's_sign": {"agree": 3, "disagree": 0}, "on_each_pair's_order": {"agree": 3, "disagree": 0}, "mean_difference": -0.0133, "mean_absolute_difference_as_percent_of_the_mean_size": 3.9, "mean_absolute_difference_in_changes_between_members_as_percent_of_their_mean_size": 15.6}}}, {"quantity": "the film's energy over the compound's usual crystal, against free NH3 at 0 K, in meV per cation", "methods_and_checks": ["Single points, in VASP unless another code is named, on r²SCAN+rVV10 structures that the learned potential PET-MAD searched, at 0 K with static nuclei. One-shot HSE06 is HSE06's energy and levels on r²SCAN+rVV10's orbitals, without self-consistency. r²SCAN+rVV10's adsorption energies of water, with no vibrations, against 10 heats measured on oxides' powders: 39% off on average (our mark is 25%), and 10 are too large in size; the changes between them are 59% off (mark 50%), and 26 of 33 go the right way. This missed our marks. r²SCAN+rVV10's adsorption energies of water and ammonia, with no vibrations, against 6 from thermal desorption off single faces of TiO2 and MgO: 24% off on average (our mark is 25%), and 5 are too large in size; the changes between them are 40% off (mark 50%), and 6 of 6 go the right way. This met our marks. r²SCAN+rVV10's surface energies with water, against 7 measured on powders: 62% off on average (our mark is 25%), and 0 are too large in size; the changes between them are 92% off (mark 50%), and 13 of 17 go the right way. This missed our marks. A search with twice the effort, from another seed, found a lower form, by over 0.02 J/m², in 3 of 34 films with an ending or moved ions that keep their phase. The largest gain was 0.09 J/m², or 8% of their mean surface energy. The records give the forms so found, but a film with no such start may have missed as much."], "members": [{"member": "monoclinic (P2₁/c), (-111)", "r²SCAN+rVV10": 77.6, "r²SCAN": 65.9, "PBEsol": 46.4, "LDA": -2.4, "one-shot HSE06": 78.6}, {"member": "monoclinic (P2₁/c), (111)", "r²SCAN+rVV10": 149.3, "r²SCAN": 130.5, "PBEsol": 100.6, "LDA": 58.7, "one-shot HSE06": 144.8}, {"member": "polar orthorhombic (Pca2₁), (111)", "note": "Its faces have over 11 μC/cm² of uncancelled charge. The first empty level of the film lies so near the vacuum's that it may be a state of the vacuum.", "r²SCAN+rVV10": 180.4, "r²SCAN": 180.8, "PBEsol": 147.7, "LDA": 85.0, "one-shot HSE06": 207.9}, {"member": "tetragonal (P4₂/nmc), (101)", "note": "A film that we count as having left this phase is 0.04 J/m² lower in r²SCAN+rVV10. The bare film that its change counts from is only metastable, 0.03 J/m² over one that has left the phase, in r²SCAN+rVV10.", "r²SCAN+rVV10": 207.9, "r²SCAN": 208.5, "PBEsol": 170.8, "LDA": 103.6, "one-shot HSE06": 230.7}], "agreement": {"margin": 3.0, "all methods": {"on_each_member's_sign": {"agree": 3, "disagree": 0, "too_close_to_tell": 1}, "on_each_pair's_order": {"agree": 6, "disagree": 0}}, "r²SCAN against r²SCAN+rVV10": {"on_each_member's_sign": {"agree": 4, "disagree": 0}, "on_each_pair's_order": {"agree": 6, "disagree": 0}, "mean_difference": -7.38, "mean_absolute_difference_as_percent_of_the_mean_size": 5.1, "mean_absolute_difference_in_changes_between_members_as_percent_of_their_mean_size": 16.7}, "PBEsol against r²SCAN+rVV10": {"on_each_member's_sign": {"agree": 4, "disagree": 0}, "on_each_pair's_order": {"agree": 6, "disagree": 0}, "mean_difference": -37.4, "mean_absolute_difference_as_percent_of_the_mean_size": 24.3, "mean_absolute_difference_in_changes_between_members_as_percent_of_their_mean_size": 13.5}, "LDA against r²SCAN+rVV10": {"on_each_member's_sign": {"agree": 3, "disagree": 0, "too_close_to_tell": 1}, "on_each_pair's_order": {"agree": 6, "disagree": 0}, "mean_difference": -92.6, "mean_absolute_difference_as_percent_of_the_mean_size": 60.2, "mean_absolute_difference_in_changes_between_members_as_percent_of_their_mean_size": 18.4}, "one-shot HSE06 against r²SCAN+rVV10": {"on_each_member's_sign": {"agree": 4, "disagree": 0}, "on_each_pair's_order": {"agree": 6, "disagree": 0}, "mean_difference": 11.7, "mean_absolute_difference_as_percent_of_the_mean_size": 9.1, "mean_absolute_difference_in_changes_between_members_as_percent_of_their_mean_size": 27.9}}}, {"quantity": "the film's gap, in eV", "methods_and_checks": ["Single points, in VASP unless another code is named, on r²SCAN+rVV10 structures that the learned potential PET-MAD searched, at 0 K with static nuclei. One-shot HSE06 is HSE06's energy and levels on r²SCAN+rVV10's orbitals, without self-consistency. The crystals' ionisation energies in HSE06, one-shot or self-consistent, against 9 from photoemission on oxides and GaN: 7% off on average (our mark is 10%), and 3 are too large in size; the changes between them are 71% off (mark 50%), and 24 of 27 go the right way. This missed our marks. A search with twice the effort, from another seed, found a lower form, by over 0.02 J/m², in 3 of 34 films with an ending or moved ions that keep their phase. The largest gain was 0.09 J/m², or 8% of their mean surface energy. The records give the forms so found, but a film with no such start may have missed as much. With hydrogen on the faces, the levels depend on which of several nearly tied arrangements is lowest. In 33 of our first 94 watered films with several forms, those within 0.1 eV of each other differed by over 0.5 eV in the vacuum's step, and by up to 1.9 eV, or 30% of an ionisation energy. One-shot gaps are wider than self-consistent ones by 10% in TiO2, 32% in CeO2, and within 5% of them in our other compounds that had both."], "members": [{"member": "monoclinic (P2₁/c), (-111)", "r²SCAN+rVV10": 3.73, "one-shot HSE06": 4.41}, {"member": "monoclinic (P2₁/c), (111)", "r²SCAN+rVV10": 3.85, "one-shot HSE06": 4.54}, {"member": "polar orthorhombic (Pca2₁), (111)", "note": "Its faces have over 11 μC/cm² of uncancelled charge. The first empty level of the film lies so near the vacuum's that it may be a state of the vacuum.", "r²SCAN+rVV10": 2.48, "one-shot HSE06": 3.15}, {"member": "tetragonal (P4₂/nmc), (101)", "note": "A film that we count as having left this phase is 0.04 J/m² lower in r²SCAN+rVV10. The bare film that its change counts from is only metastable, 0.03 J/m² over one that has left the phase, in r²SCAN+rVV10.", "r²SCAN+rVV10": 3.72, "one-shot HSE06": 4.39}], "agreement": {"margin": 0.05, "one-shot HSE06 against r²SCAN+rVV10": {"on_each_member's_sign": {"agree": 4, "disagree": 0}, "on_each_pair's_order": {"agree": 5, "disagree": 0, "too_close_to_tell": 1}, "mean_difference": 0.677, "mean_absolute_difference_as_percent_of_the_mean_size": 19.7, "mean_absolute_difference_in_changes_between_members_as_percent_of_their_mean_size": 1.7}}}, {"quantity": "the crystal's ionisation energy through the film's faces, as their mean, in eV", "methods_and_checks": ["Single points, in VASP unless another code is named, on r²SCAN+rVV10 structures that the learned potential PET-MAD searched, at 0 K with static nuclei. One-shot HSE06 is HSE06's energy and levels on r²SCAN+rVV10's orbitals, without self-consistency. The crystals' ionisation energies in HSE06, one-shot or self-consistent, against 9 from photoemission on oxides and GaN: 7% off on average (our mark is 10%), and 3 are too large in size; the changes between them are 71% off (mark 50%), and 24 of 27 go the right way. This missed our marks. A search with twice the effort, from another seed, found a lower form, by over 0.02 J/m², in 3 of 34 films with an ending or moved ions that keep their phase. The largest gain was 0.09 J/m², or 8% of their mean surface energy. The records give the forms so found, but a film with no such start may have missed as much. With hydrogen on the faces, the levels depend on which of several nearly tied arrangements is lowest. In 33 of our first 94 watered films with several forms, those within 0.1 eV of each other differed by over 0.5 eV in the vacuum's step, and by up to 1.9 eV, or 30% of an ionisation energy. One-shot gaps are wider than self-consistent ones by 10% in TiO2, 32% in CeO2, and within 5% of them in our other compounds that had both."], "members": [{"member": "monoclinic (P2₁/c), (-111)", "r²SCAN+rVV10": 4.55, "one-shot HSE06": 5.28}, {"member": "monoclinic (P2₁/c), (111)", "r²SCAN+rVV10": 4.5, "one-shot HSE06": 5.23}, {"member": "polar orthorhombic (Pca2₁), (111)", "note": "Its faces have over 11 μC/cm² of uncancelled charge. The first empty level of the film lies so near the vacuum's that it may be a state of the vacuum."}, {"member": "tetragonal (P4₂/nmc), (101)", "note": "A film that we count as having left this phase is 0.04 J/m² lower in r²SCAN+rVV10. The bare film that its change counts from is only metastable, 0.03 J/m² over one that has left the phase, in r²SCAN+rVV10.", "r²SCAN+rVV10": 5.18, "one-shot HSE06": 5.89}], "agreement": {"margin": 0.05, "one-shot HSE06 against r²SCAN+rVV10": {"on_each_member's_sign": {"agree": 3, "disagree": 0}, "on_each_pair's_order": {"agree": 2, "disagree": 0, "too_close_to_tell": 1}, "mean_difference": 0.723, "mean_absolute_difference_as_percent_of_the_mean_size": 15.2, "mean_absolute_difference_in_changes_between_members_as_percent_of_their_mean_size": 2.9}}}, {"quantity": "the energy of the change from the bare film, against free NH3 at 0 K, in eV for each (NH3 taken up)", "methods_and_checks": ["Single points, in VASP unless another code is named, on r²SCAN+rVV10 structures that the learned potential PET-MAD searched, at 0 K with static nuclei. One-shot HSE06 is HSE06's energy and levels on r²SCAN+rVV10's orbitals, without self-consistency. r²SCAN+rVV10's adsorption energies of water, with no vibrations, against 10 heats measured on oxides' powders: 39% off on average (our mark is 25%), and 10 are too large in size; the changes between them are 59% off (mark 50%), and 26 of 33 go the right way. This missed our marks. r²SCAN+rVV10's adsorption energies of water and ammonia, with no vibrations, against 6 from thermal desorption off single faces of TiO2 and MgO: 24% off on average (our mark is 25%), and 5 are too large in size; the changes between them are 40% off (mark 50%), and 6 of 6 go the right way. This met our marks. r²SCAN+rVV10's surface energies with water, against 7 measured on powders: 62% off on average (our mark is 25%), and 0 are too large in size; the changes between them are 92% off (mark 50%), and 13 of 17 go the right way. This missed our marks. A search with twice the effort, from another seed, found a lower form, by over 0.02 J/m², in 3 of 34 films with an ending or moved ions that keep their phase. The largest gain was 0.09 J/m², or 8% of their mean surface energy. The records give the forms so found, but a film with no such start may have missed as much."], "members": [{"member": "monoclinic (P2₁/c), (-111)", "r²SCAN+rVV10": -1.048, "r²SCAN": -0.875, "PBEsol": -0.876, "LDA": -1.235, "one-shot HSE06": -0.728}, {"member": "monoclinic (P2₁/c), (111)", "r²SCAN+rVV10": -1.177, "r²SCAN": -1.002, "PBEsol": -1.03, "LDA": -1.413, "one-shot HSE06": -0.836}, {"member": "polar orthorhombic (Pca2₁), (111)", "note": "Its faces have over 11 μC/cm² of uncancelled charge. The first empty level of the film lies so near the vacuum's that it may be a state of the vacuum.", "r²SCAN+rVV10": -1.097, "r²SCAN": -0.914, "PBEsol": -0.967, "LDA": -1.363, "one-shot HSE06": -0.751}, {"member": "tetragonal (P4₂/nmc), (101)", "note": "A film that we count as having left this phase is 0.04 J/m² lower in r²SCAN+rVV10. The bare film that its change counts from is only metastable, 0.03 J/m² over one that has left the phase, in r²SCAN+rVV10.", "r²SCAN+rVV10": -1.037, "r²SCAN": -0.882, "PBEsol": -0.927, "LDA": -1.291, "one-shot HSE06": -0.757}], "agreement": {"margin": 0.03, "all methods": {"on_each_member's_sign": {"agree": 4, "disagree": 0}, "on_each_pair's_order": {"agree": 3, "disagree": 0, "too_close_to_tell": 3}}, "r²SCAN against r²SCAN+rVV10": {"on_each_member's_sign": {"agree": 4, "disagree": 0}, "on_each_pair's_order": {"agree": 5, "disagree": 0, "too_close_to_tell": 1}, "mean_difference": 0.171, "mean_absolute_difference_as_percent_of_the_mean_size": 15.7, "mean_absolute_difference_in_changes_between_members_as_percent_of_their_mean_size": 18.3}, "PBEsol against r²SCAN+rVV10": {"on_each_member's_sign": {"agree": 4, "disagree": 0}, "on_each_pair's_order": {"agree": 5, "disagree": 0, "too_close_to_tell": 1}, "mean_difference": 0.14, "mean_absolute_difference_as_percent_of_the_mean_size": 12.8, "mean_absolute_difference_in_changes_between_members_as_percent_of_their_mean_size": 43.3}, "LDA against r²SCAN+rVV10": {"on_each_member's_sign": {"agree": 4, "disagree": 0}, "on_each_pair's_order": {"agree": 5, "disagree": 0, "too_close_to_tell": 1}, "mean_difference": -0.236, "mean_absolute_difference_as_percent_of_the_mean_size": 21.6, "mean_absolute_difference_in_changes_between_members_as_percent_of_their_mean_size": 54.4}, "one-shot HSE06 against r²SCAN+rVV10": {"on_each_member's_sign": {"agree": 4, "disagree": 0}, "on_each_pair's_order": {"agree": 3, "disagree": 0, "too_close_to_tell": 3}, "mean_difference": 0.322, "mean_absolute_difference_as_percent_of_the_mean_size": 29.5, "mean_absolute_difference_in_changes_between_members_as_percent_of_their_mean_size": 46.7}}}, {"quantity": "the mean surface stress, in N/m", "methods_and_checks": ["Single points, in VASP unless another code is named, on r²SCAN+rVV10 structures that the learned potential PET-MAD searched, at 0 K with static nuclei. One-shot HSE06 is HSE06's energy and levels on r²SCAN+rVV10's orbitals, without self-consistency. It hasn't been checked against measurements. A search with twice the effort, from another seed, found a lower form, by over 0.02 J/m², in 3 of 34 films with an ending or moved ions that keep their phase. The largest gain was 0.09 J/m², or 8% of their mean surface energy. The records give the forms so found, but a film with no such start may have missed as much."], "members": [{"member": "monoclinic (P2₁/c), (-111)", "r²SCAN+rVV10": 0.62}, {"member": "monoclinic (P2₁/c), (111)", "r²SCAN+rVV10": 1.39}, {"member": "polar orthorhombic (Pca2₁), (111)", "note": "Its faces have over 11 μC/cm² of uncancelled charge. The first empty level of the film lies so near the vacuum's that it may be a state of the vacuum."}, {"member": "tetragonal (P4₂/nmc), (101)", "note": "A film that we count as having left this phase is 0.04 J/m² lower in r²SCAN+rVV10. The bare film that its change counts from is only metastable, 0.03 J/m² over one that has left the phase, in r²SCAN+rVV10.", "r²SCAN+rVV10": -0.77}]}]}